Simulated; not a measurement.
{"formula": "FeIn2SnO6", "space_group": "P1", "property": "magnetic ground state among collinear orders", "method": {"name": "r²SCAN+U (U = 2.5 eV on Fe)", "program": "dft", "known_error": "On oxides and halides with a U in our tests, it told rightly whether a magnet has a net moment or is an antiferromagnet in 158 of 184, missed measured ordered moments by 0.3 μB on average, and gave an order to 10 of 11 that really have none. Its competing phases and elements may have used one too. Put on one zero, their energies agreed within 0.13 meV per atom in nine of ten, but about one magnetic run in fifty ended in another state."}, "notes": ["The moments are spins alone, and a site's is that within a sphere whose radius is about 0.4 of its atom's shortest bond.", "A label such as O2 counts that element's sites, in the structure's order.", "The values with spin–orbit coupling rest on a further run, with no atom moved and the spins started along c. All the others leave it out.", "In our tests on oxides, the gap in r²SCAN with a U missed measured ones by 0.5 eV on average, and was about as often too wide as too narrow."], "caution": "Some of these results are doubtful; see the notes after them.", "values": {"magnetic_order": "antiferromagnetic", "kind_of_order_is_decided_in_this_method": true, "net_moment_μB_per_formula_unit": 0.0, "site_moments_μB": {"Fe": [3.42, -3.42], "O2": [0.04, -0.04]}, "with_spin_orbit": {"sizes_of_spin_moments_μB": {"Fe": 3.42}}, "without_it_on_the_same_k_points": {"sizes_of_spin_moments_μB": {"Fe": 3.42}}, "list_of_orders": [{"order": "the ground state's order (spins opposed in none of the Fe–Fe pairs at 5.39 Å, all at 5.43 Å, half at 5.70 Å and all at 5.76 Å)", "energy_meV_per_magnetic_atom": -1.2}, {"order": "spins opposed in none of the Fe–Fe pairs at 5.39 Å, none at 5.43 Å, all at 5.70 Å and all at 5.76 Å", "energy_meV_per_magnetic_atom": -1.1}, {"order": "spins opposed in all of the Fe–Fe pairs at 5.39 Å, all at 5.43 Å, all at 5.70 Å and none at 5.76 Å", "energy_meV_per_magnetic_atom": -0.9}, {"order": "spins opposed in all of the Fe–Fe pairs at 5.39 Å, all at 5.43 Å, none at 5.70 Å and all at 5.76 Å", "energy_meV_per_magnetic_atom": -0.6}, {"order": "parallel spins", "energy_meV_per_magnetic_atom": 0}]}, "structure": {"cell": {"a": 5.393, "b": 5.43, "c": 5.7, "alpha": 91.18, "beta": 117.46, "gamma": 119.51}, "sites": [["Fe", "1a", 0, 0, 0], ["In", "1a", 0.4266, 0.2122, 0.6457], ["In", "1a", 0.4328, 0.714, 0.1537], ["Sn", "1a", 0.0103, 0.5049, 0.5211], ["O", "1a", 0.1948, 0.7901, 0.3282], ["O", "1a", 0.1985, 0.8964, 0.819], ["O", "1a", 0.4985, 0.6102, 0.8137], ["O", "1a", 0.5308, 0.4052, 0.3261], ["O", "1a", 0.9176, 0.1231, 0.3179], ["O", "1a", 0.918, 0.311, 0.8142]], "relaxed_in": "r²SCAN+U (U = 2.5 eV on Fe)", "starting_structure": "a calculated one from the Alexandria database"}, "ground_state": {"method": "r²SCAN+U", "program": "dft", "energy_above_hull_meV_per_atom": 27}, "notes_on_the_results": {"notes": ["By their coarse meshes of k-points, the list's energies can be several meV off.", "The lowest calculated mixture of competing phases rests on the fitted energy of Fe, with which that metal's compounds are usually off by 0.1 eV for each of its atoms, and seldom by over 0.3. Alloys and other metal-rich compounds of Fe are left out in r²SCAN+U, and one of them might lower the mixture.", "Spins are parallel out to 5.39 Å, and opposed in all of the Fe–Fe pairs at 5.43 Å and in all at 5.45 Å. The spins form alternating (0 1 −1) layers, 4.0 Å apart.", "This is the lowest state found from nine collinear starts. The list's distances and energies, per Fe, are from rougher runs with fewer k-points, on the structure relaxed from parallel spins. With the full k-points, and relaxed only where that promised a gain, this state lies 1.2 meV per Fe below parallel spins. Relaxing this order promised next to no gain, so its structure is the one to which the parallel start relaxed. The list leaves out further states, from −0.6 up.", "The electrons with a U may settle in several states, and this is the lowest that a search found in this cell."]}}